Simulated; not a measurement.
{"formula": "Sr3FeRhO6", "space_group": "R-3c", "property": "relaxed structure and formation energy", "method": {"name": "r²SCAN+U (U = 2.5 eV on Fe)", "program": "dft", "known_error": "On oxides and halides with a U in our tests, it missed measured formation enthalpies by 0.03 eV per atom and volumes by 1% on average. Its competing phases and elements may have used any of our builds. Put on one zero, their energies agreed within 0.13 meV per atom in nine of ten, but about one magnetic run in fifty ended in another state."}, "notes": ["A learned potential took the relaxation's first steps, and DFT finished it. No distortion of lower symmetry was looked for, except any that an order of spins or orbitals brings, so the crystal may be unstable against one.", "The hull is built from a list of measured and predicted phases of these elements, in the same method. Most of those were relaxed by a learned potential and then loosely by DFT, which in a few left the potential's cell as it was.", "The energies of the metals with a U, and of O₂, F₂ and Cl₂, each have a shift that is fitted to measured formation enthalpies.", "The formation energy is relative to fcc Sr (ferromagnetic in r²SCAN, unlike the real metal; the moments lower that metal by about 8 meV per Sr atom), Fe's fitted energy, fcc Rh and O₂'s fitted energy.", "Our list of phases has no other structure of this formula, so none was compared.", "In our tests on oxides, the gap in r²SCAN with a U missed measured ones by 0.5 eV on average, and was about as often too wide as too narrow.", "r²SCAN+U can choose the wrong magnetic order, or give one to a crystal that really has none."], "caution": "Some of these results are doubtful; see the notes after them.", "values": {"formation_energy_eV_per_atom": -2.408, "energy_above_hull_meV_per_atom": 0, "band_gap_eV": 1.61, "gap_is_direct": true, "least_direct_gap_eV": 1.61, "density_g_per_cm3": 5.88, "volume_Å3_per_atom": 13.28, "magnetic_order": "ferromagnetic", "kind_of_order_is_decided_in_this_method": false, "net_moment_μB_per_formula_unit": 5.0, "dimensions_of_bonding": 3, "is_polar": false, "nearest_neighbours_Å": {"Rh–O": 2.04, "Fe–O": 2.1, "Sr–O": 2.46}, "neighbours": {"Sr": "8 O at 2.46 to 2.70 Å", "Fe": "6 O at 2.10 Å [FeO₆ trigonal prism]", "Rh": "6 O at 2.04 Å [RhO₆ octahedron, angles 82 to 98°]", "O": "1 Rh at 2.04 Å, 1 Fe at 2.10 Å (Rh–O–Fe 83°) and 4 Sr at 2.46 to 2.70 Å"}, "shortest_distances_of_other_pairs_Å": {"Fe–Rh": 2.75, "Sr–Rh": 3.17, "Sr–Sr": 3.55, "Sr–Fe": 3.55}, "lowest_mixture_of_other_formulas": [{"formula": "Sr4FeRh2O9", "space_group": "P321", "share_of_atoms": 0.485, "formation_energy_eV_per_atom": -2.278, "structure_is_from": "the Materials Project"}, {"formula": "Sr3Fe2O6", "space_group": "I4/mmm", "share_of_atoms": 0.333, "formation_energy_eV_per_atom": -2.55, "structure_is_from": "the Materials Project"}, {"formula": "Sr4RhO6", "space_group": "R-3c", "share_of_atoms": 0.167, "formation_energy_eV_per_atom": -2.592, "structure_is_from": "the Materials Project"}, {"formula": "Rh", "share_of_atoms": 0.015}], "energy_above_that_mixture_meV_per_atom": -21}, "structure": {"cell": {"a": 9.599, "c": 10.982}, "sites": [["Sr", "18e", 0.3702, 0, 0.25], ["Fe", "6a", 0, 0, 0.25], ["Rh", "6b", 0, 0, 0], ["O", "36f", 0.0198, 0.1704, 0.3786]], "relaxed_in": "r²SCAN+U (U = 2.5 eV on Fe)", "before_relaxation": {"source": "a guess, made by putting other elements into another crystal's structure, and relaxing or resizing it with learned potentials", "space_group": "R-3c", "cell": {"a": 9.611, "c": 10.953}, "sites": [["Sr", "18e", 0.371, 0, 0.25], ["Fe", "6a", 0, 0, 0.25], ["Rh", "6b", 0, 0, 0], ["O", "36f", 0.0201, 0.1707, 0.3783]]}}, "notes_on_the_results": {"notes": ["Another state ties with parallel spins, which are shown by convention.", "Through its 8 O, Sr shares faces with 4 Sr and 2 Rh, edges with 4 Sr and 3 Fe, and corners with 4 Sr, 2 Fe and 2 Rh. Through its 6 O, Fe shares faces with 2 Rh, edges with 9 Sr, and corners with 6 Sr. Through its 6 O, Rh shares faces with 6 Sr and 2 Fe, and corners with 6 Sr.", "The relaxed crystal is itself among the listed phases, one built by analogy with a form of Ca₃FeRhO₆.", "The magnetic order is undecided, since the lowest states are too close to rank with confidence.", "The gap depends on the order: in r²SCAN+U and on the same k-points, another state, with opposed spins and no net moment, has a gap that is 0.13 eV wider.", "Occupations of the d shells' natural orbitals, out of 1 for each spin, with U = 2.5 eV on Fe: Fe, majority 1.00 × 5 and minority 0.26 × 2, 0.12 × 2, 0.11.", "The band gap is direct, at Γ. Both edges of the gap belong to the minority spin."]}, "run_times": {"relaxation_and_ground_state": ["The learned potential PET-OMat, first guess at the structure, which DFT may not use (22 atoms): 10 s on 4 vCPUs (AMD EPYC).", "r²SCAN+U single point, 6 runs (22 atoms, spin-polarised): from 9 s (20 k-points, light settings) to 32 s (54 k-points) on 4 vCPUs (AMD EPYC), summing to 94 s.", "r²SCAN+U single point, 6 runs (spin-polarised): from 13 s (44 atoms, 10 k-points, light settings) to 51 s (44 atoms, 64 k-points) on 16 vCPUs (AMD EPYC), summing to 2.1 min.", "r²SCAN+U relaxation (22 atoms, 54 k-points, spin-polarised, 5 steps): 13 s on 16 vCPUs (AMD EPYC).", "r²SCAN+U single point (22 atoms, 3×3×3 k-mesh, light settings): 9 s on 4 vCPUs (AMD EPYC).", "r²SCAN+U single point with band energies, 2 runs (22 atoms, 128 k-points, spin-polarised): 14 s (bands at 4 k-points) and 21 s (bands at 42 k-points) on 16 vCPUs (AMD EPYC).", "Together these used 53 vCPU-minutes."]}}